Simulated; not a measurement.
{"formula": "C8H12B2N4O5", "space_group": "P2_12_12", "property": "refractive index and optical absorption", "method": {"name": "r²SCAN+rVV10 by independent particles, moved to HSE06's gap, without excitons, local fields, phonons or spin–orbit coupling", "program": "dft", "known_error": "In our tests on three crystals of molecules or rare-gas atoms the refractive index was 6 to 9% too high, partly because their relaxed cells are denser than the measured ones."}, "notes": ["Local fields, which are strong in a molecule or a molecular ion, would lower the index most along its bonds, and can halve the birefringence, though they hardly changed a carbonate's.", "The onsets rest on HSE06's gap, which is too narrow in such crystals, and leave out excitons, which lower a real edge and so take back much of that error, or reverse it. In our two tests, that gap lay 0.3 and 0.4 eV above the measured edge of absorption.", "Coordinates of k are in the reciprocal axes of the conventional cell.", "The remaining notes are on the crystal's structure and ground state.", "In a crystal of molecules, the gap in r²SCAN+rVV10 was typically 35 to 45% narrower than by G₀W₀ in our tests."], "caution": "The crystal's structure or ground state is in some doubt; see the notes after the results.", "structure": {"cell": {"a": 7.607, "b": 20.388, "c": 3.528}, "sites": [["C", "4c", 0.0342, 0.3655, 0.2247], ["C", "4c", 0.1099, 0.3041, 0.1735], ["C", "4c", 0.1455, 0.412, 0.389], ["C", "4c", 0.1284, 0.8393, 0.5892], ["H", "4c", -0.0078, 0.8295, 0.5187], ["H", "4c", 0.0356, 0.2637, 0.0518], ["H", "4c", 0.0571, 0.967, 0.3131], ["H", "4c", 0.1004, 0.4615, 0.445], ["H", "4c", 0.1749, 0.0404, -0.0545], ["H", "4c", 0.2137, 0.7032, 0.8471], ["B", "4c", 0.1583, 0.6163, 1.094], ["O", "2a", 0, 0, 0.1491], ["O", "4c", 0.2123, 0.5546, 0.168], ["O", "4c", 0.2376, 0.1596, 0.0969], ["N", "4c", 0.1872, 0.8996, 0.521], ["N", "4c", 0.2234, 0.7903, 0.734]], "relaxed_in": "r²SCAN+rVV10", "starting_structure": "a measured one from the Crystallography Open Database"}, "values": {"refractive_index_at_long_wavelengths": 1.7, "electronic_permittivity": 2.87, "refractive_index_at_589_nm": 1.72, "refractive_index_at_589_nm_by_polarisation": {"along a": 1.8, "along b": 1.8, "along c": 1.56}, "birefringence_at_long_wavelengths": 0.219, "birefringence_at_589_nm": 0.235, "abbe_number": 35, "onset_of_direct_absorption_at_1_per_μm_eV": 5.14, "onset_above_band_gap_eV": 0.3, "onset_of_direct_absorption_at_10_per_μm_eV": 5.83, "direct_absorption_at_589_nm_per_μm": 0, "efficiency_of_an_ideal_solar_cell_0.5_μm_thick_by_direct_absorption_percent": 0.0}, "ground_state": {"method": "r²SCAN+rVV10", "program": "dft", "energy_above_hull_meV_per_atom": 228, "magnetic_order": "none"}, "notes_on_the_results": {"notes": ["Every transition is moved up by 1.23 eV, which makes the least direct gap 4.91 eV, as in HSE06. The band gap in HSE06 is 4.84 eV, and without phonons nothing is absorbed between the two.", "The transition across r²SCAN+rVV10's least direct gap, at the zone-boundary point k = (0, 0, 0.5), is forbidden or nearly so: its Kane energy 2|p|²/m is under 0.01 eV. The first transition at that point whose mean Kane energy is 1 eV or more lies 1.23 eV higher.", "The polarisations' onsets lie close together: their spread, from where one reaches 1 per μm to where all do, is 0.01 eV.", "Up to 12 eV, the mean ε₂, smoothed by 0.1 eV, has peaks of 4.9 at 6.4 eV, 3.7 at 7.4 eV and 1.5 at 9.8 eV.", "The remaining notes are on the crystal's structure and ground state.", "The crystal's relaxation moved far from the starting structure.", "Its volume ends 7% smaller than in the measured structure from which it began. The calculation leaves out thermal and zero-point expansion."]}, "run_times": {"this_property": ["HSE06 single point with band energies (62 atoms, 18 k-points, bands at 6 k-points): 95 s on 16 vCPUs (Intel Xeon).", "r²SCAN+rVV10 single point with independent-particle optics (62 atoms, 36 k-points, 18-point k-mesh for the optics, 240 bands, k·p interpolation between the k-points): 55 s on 16 vCPUs (Intel Xeon).", "r²SCAN+rVV10 single point with independent-particle optics (62 atoms, 36 k-points, 1 k-point for the optics, 90 empty bands): 53 s on 16 vCPUs (Intel Xeon).", "Together these used 54 vCPU-minutes."]}}